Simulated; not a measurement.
{"formula": "BiSI", "space_group": "Pnma", "property": "lattice thermal conductivity", "of": {"temperature_K": 300}, "method": {"name": "the phonons' Boltzmann equation with three-phonon, four-phonon and isotope scattering, and wave-like tunnelling between branches, on forces from r²SCAN+rVV10", "program": "The DFT code, phono3py 4.13 and FourPhonon 1.3, with our own scripts for the force constants", "known_error": "In our test of r²SCAN+rVV10 near 300 K on 14 crystals of layers or chains, and none of molecules, it was typically a factor of 1.4 from the measured value, and mostly too high."}, "notes": ["The conductivity is a mean over directions, for the perfect lattice as it is at 0 K, whether or not that survives to this temperature.", "The force constants were fitted to the forces in 118 randomly displaced supercells, with Born charges found by perturbation theory with r²SCAN.", "Across weak bonds the value is the least sure: in three layered crystals, other random supercells moved it by 11 to 24%, and the ratio of the best direction to the worst by up to 37%.", "The strongest bonds set the cubic forces' share, which says little of a loosely held atom.", "The carriers' medians are weighted by the heat that each mode carries, and that of the free path needn't be the product of the other two. These medians follow whichever modes still carry the heat, so more scattering can raise them.", "The carriers' speed along a direction is only its part that way, and the figures that name no direction are of the mean.", "Branches are counted from the lowest at each wavevector.", "The phonons' mesh has 735 wavevectors, and a listed mode's share of the heat is that of all its equivalent wavevectors together. The modes nearest Γ also stand for the longer waves that the mesh misses, so their shares, and those of the lowest frequencies, depend on the mesh. The four-phonon rates are sampled at random, so the lifetime and share of a mode that is scattered mostly that way can be far off.", "Tunnelling between branches is in the conductivity, and is left out of the shares of the heat and of the medians.", "Wavevectors q are in the reciprocal axes of the conventional cell.", "The vibrations are calculated without spin–orbit coupling, which can shift them with such heavy atoms.", "The remaining notes are on the crystal's structure and ground state.", "Without spin–orbit coupling, the gap in r²SCAN+rVV10 of a compound of Pb, Bi or Po can be far wider than the real one, as it is in PbTe and Bi₂Te₃.", "With spin–orbit coupling a gap in r²SCAN+rVV10 is usually too narrow, so it needn't be nearer the real one than the gap without."], "caution": "The crystal's structure or ground state is in some doubt; see the notes after the results.", "values": {"conductivity_W_per_m_K": 1.2, "conductivity_by_axis_W_per_m_K": {"a": 0.46, "b": 2.7, "c": 0.59}, "isotopically_pure_conductivity_W_per_m_K": 1.2, "conductivity_in_100_nm_grains_W_per_m_K": 1.0, "conductivity_by_axis_within_one_100_nm_grain_W_per_m_K": {"a": 0.37, "b": 2.2, "c": 0.47}, "frequency_below_which_heat_is_carried_in_100_nm_grains_cm-1": {"50%": 38, "90%": 107}, "percent_of_heat_by_the_lowest_three_branches_in_100_nm_grains": 42, "lattice_thermal_diffusivity_mm2_per_s": 0.97, "isochoric_heat_capacity_MJ_per_m3_K": 1.28, "heat_carriers": {"median_free_path_nm": 11, "median_speed_km_per_s": 1.2, "median_lifetime_ps": 8.7, "percent_of_heat_capacity_that_carries_half_the_heat": 3.8}, "heat_carriers_along_the_best_direction": {"median_speed_km_per_s": 1.1, "median_lifetime_ps": 8.3, "percent_of_heat_capacity_that_carries_half_the_heat": 3.5}, "heat_carriers_along_the_worst_direction": {"median_speed_km_per_s": 0.72, "median_lifetime_ps": 12, "percent_of_heat_capacity_that_carries_half_the_heat": 0.76}, "frequency_below_which_heat_is_carried_cm-1": {"50%": 34, "90%": 100}, "percent_of_heat_by_frequency_cm-1": {"0 to 25": 36, "25 to 50": 32, "50 to 75": 14, "75 to 100": 7, "100 to 125": 2, "125 to 150": 0, "150 to 175": 0, "175 to 200": 1, "200 to 225": 6, "over 225": 1}, "percent_of_heat_by_branch": {"1": 17, "2": 15, "3": 17, "4": 7, "5": 5, "6": 4, "7 to 36": 34}, "modes_that_carry_the_most_heat": [{"branch": 3, "at": "q = (0, 1/15, 0)", "equivalent_wavevectors": 2, "frequency_cm-1": 16, "speed_km_per_s": 2.9, "lifetime_ps": 76, "percent_of_heat": 3.4}, {"branch": 3, "at": "q = (0, 1/15, 1/7)", "equivalent_wavevectors": 4, "frequency_cm-1": 20, "speed_km_per_s": 2.7, "lifetime_ps": 27, "percent_of_heat": 1.6}, {"branch": 2, "at": "q = (0, 1/15, 1/7)", "equivalent_wavevectors": 4, "frequency_cm-1": 10, "speed_km_per_s": 1.4, "lifetime_ps": 95, "percent_of_heat": 1.6}, {"branch": 3, "at": "q = (0, 0, 1/7)", "equivalent_wavevectors": 2, "frequency_cm-1": 10, "speed_km_per_s": 2.0, "lifetime_ps": 88, "percent_of_heat": 1.5}, {"branch": 3, "at": "q = (1/7, 1/15, 1/7)", "equivalent_wavevectors": 8, "frequency_cm-1": 21, "speed_km_per_s": 2.4, "lifetime_ps": 17, "percent_of_heat": 1.5}, {"branch": 3, "at": "q = (1/7, 1/15, 0)", "equivalent_wavevectors": 4, "frequency_cm-1": 18, "speed_km_per_s": 2.5, "lifetime_ps": 22, "percent_of_heat": 1.2}, {"branch": 1, "at": "q = (1/7, 1/15, 1/7)", "equivalent_wavevectors": 8, "frequency_cm-1": 11, "speed_km_per_s": 1.3, "lifetime_ps": 41, "percent_of_heat": 1.1}, {"branch": 2, "at": "q = (1/7, 1/15, 1/7)", "equivalent_wavevectors": 8, "frequency_cm-1": 14, "speed_km_per_s": 1.5, "lifetime_ps": 28, "percent_of_heat": 1.0}], "heat_capacity_weighted_anharmonic_linewidth_percent_of_frequency": 2.0, "cubic_forces_at_classical_thermal_displacements_percent_of_harmonic": 18, "four_phonon_percent_of_heat_carrying_phonons_scattering": 16, "tunnelling_percent_of_conductivity": 6}, "structure": {"cell": {"a": 8.578, "b": 4.174, "c": 10.357}, "sites": [["Bi", "4c", 0.1298, 0.25, 0.1232], ["S", "4c", 0.3409, 0.25, 0.4521], ["I", "4c", 0.5094, 0.25, 0.8287]], "relaxed_in": "r²SCAN+rVV10", "starting_structure": "a measured one from the Crystallography Open Database"}, "ground_state": {"method": "r²SCAN+rVV10", "program": "dft", "energy_above_hull_meV_per_atom": 0, "magnetic_order": "none"}, "notes_on_the_results": {"notes": ["The conductivity would be 23% higher without four-phonon scattering, and 5% lower in the relaxation-time approximation.", "Our own correction for the longest sound waves, which phono3py's mesh samples poorly, gives 8% of the conductivity.", "The grains' walls are taken to scatter every phonon. The conductivity in grains includes 0.07 W/(m K) of tunnelling, which was calculated again with the walls' scattering added to the modes' widths. The values by axis within one grain include tunnelling.", "Tunnelling isn't calculated again for the mean values without four-phonon scattering and with one isotope of each element, but is held at 0.07 W/(m K).", "By the fitted force constants, the lowest optical mode at Γ is 27 cm⁻¹, moving the atoms mostly along c, with 57% of its kinetic energy on Bi and 35% on I; and the lowest mode of the waves that double the cell, at q = (1/2, 0, 0), is 17 cm⁻¹, moving the atoms mostly along c, with 60% of its kinetic energy on Bi and 32% on I. Under 40 cm⁻¹ the fit can be off by tens of cm⁻¹, and can hide a weak instability. A mode can be low because its atoms are heavy, so these shares needn't show which atom is held most loosely.", "A separate calculation of its harmonic spectrum, by frozen waves, found no imaginary mode at its own wavevectors.", "The remaining notes are on the crystal's structure and ground state.", "Only estimates put some other structures of this formula higher, so one may still be lower. They rest partly on a stored DFT result in the DFT code's r²SCAN, shifted by a fit to the scale of the DFT code's r²SCAN+rVV10, and partly on a structure that a learned potential relaxed, and DFT didn't."]}, "run_times": {"this_property": ["Drawing of randomly displaced supercells: 1 s on 4 vCPUs (Intel Xeon).", "r²SCAN+rVV10 single point, 4 runs: from 21 s to 27 s (both of those: 60 atoms, 1 k-point) on 4 vCPUs (AMD EPYC), summing to 97 s.", "r²SCAN+rVV10 single point, 118 runs: from 8 s (36 atoms, 2×2×2 k-mesh) to 49 s (60 atoms, 2×2×2 k-mesh) on 16 vCPUs, summing to 39 min.", "r²SCAN DFPT permittivity and Born charges with their ground state (12 atoms, 40 k-points, further k-points of its own for the field's response): 77 s on 16 vCPUs (AMD EPYC).", "phono3py and FourPhonon, phonon Boltzmann transport with three-phonon scattering and randomly sampled four-phonon processes, after a fit of force constants to given forces (12 atoms, 735 three-phonon q-points): 3.0 min on 16 vCPUs (Intel Xeon).", "Together these used 12 vCPU-hours."]}}